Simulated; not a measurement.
{"formula": "NdMo6Se8", "space_group": "R-3", "property": "relaxed structure and formation energy", "method": {"name": "r²SCAN", "program": "our DFT code", "known_error": "On compounds of trivalent lanthanides with 4f in the core in our tests, it missed measured volumes by 1.5% and five formation enthalpies by 0.1 eV per atom on average. Its competing phases and elements may have used one too. Put on one zero, their energies agreed within 0.13 meV per atom in nine of ten, but about one magnetic run in fifty ended in another state."}, "notes": ["A learned potential took the relaxation's first steps, and DFT finished it. No distortion of lower symmetry was looked for, except any that an order of spins or orbitals brings, so the crystal may be unstable against one.", "The hull is built from a list of measured and predicted phases of these elements, in the same method. Most of those were relaxed by a learned potential and then loosely by DFT, which in a few left the potential's cell as it was.", "The states at the Fermi level are averaged over about 0.1 eV.", "A label such as Se1 counts that element's sites, in the structure's order.", "Our list of phases has no other structure of this formula, so none was compared.", "Nd is calculated as trivalent, with its 4f electrons held in the core, so their moment and levels are left out. Its PAW file is pslibrary's, regenerated with an added f projector that was set by agreement with VASP.", "Holding 4f in the core leaves false steps in formation energy from one lanthanide to the next. The energy above the hull mostly cancels these steps. A frozen 4f shell overstates the lanthanides' contraction."], "structure": {"cell": {"a": 9.544, "c": 11.987}, "sites": [["Nd", "3a", 0, 0, 0], ["Mo", "18f", 0.0156, 0.168, 0.4078], ["Se", "6c", 0, 0, 0.2412], ["Se", "18f", 0.0023, 0.6283, 0.7491]], "relaxed_in": "r²SCAN", "before_relaxation": {"source": "a calculated one from the Materials Project", "space_group": "R-3", "cell": {"a": 9.554, "c": 12.016}, "sites": [["Nd", "3a", 0, 0, 0], ["Mo", "18f", 0.0169, 0.1707, 0.4062], ["Se", "6c", 0, 0, 0.2401], ["Se", "18f", 0.004, 0.6278, 0.7507]]}}, "values": {"formation_energy_eV_per_atom": -0.86, "energy_above_hull_meV_per_atom": 0, "band_gap_eV": 0.0, "states_at_fermi_level_per_eV_per_atom": 0.55, "unenhanced_sommerfeld_coefficient_mJ_per_K2_per_mol_of_atoms": 1.29, "density_g_per_cm3": 7.12, "volume_Å3_per_atom": 21.01, "magnetic_order_without_4f_moments": "none", "dimensions_of_bonding": 3, "is_polar": false, "nearest_neighbours_Å": {"Mo–Se": 2.52, "Nd–Se": 2.89}, "neighbours": {"Nd": "8 Se (2 at 2.89 and 6 at 3.15 Å) [NdSe₈ cube]", "Mo": "5 Se at 2.52 to 2.77 Å and 4 Mo (2 at 2.66 and 2 at 2.69 Å)", "Se1": "3 Mo at 2.52 Å and 1 Nd at 2.89 Å", "Se2": "4 Mo at 2.58 to 2.77 Å and 1 Nd at 3.15 Å"}, "lowest_mixture_of_other_formulas": [{"formula": "MoSe2", "space_group": "R3m", "share_of_atoms": 0.65, "formation_energy_eV_per_atom": -0.749, "structure_is_from": "the Materials Project"}, {"formula": "Mo", "share_of_atoms": 0.183}, {"formula": "Nd2Se3", "space_group": "Pnma", "share_of_atoms": 0.167, "formation_energy_eV_per_atom": -2.213, "structure_is_by_analogy": true}], "energy_above_that_mixture_meV_per_atom": -4}, "measured": ["Measured: band gap 0 eV (Chevrel, a metal, no gap)."], "notes_on_the_results": {"notes": ["Through its 8 Se, Nd shares edges with 6 Mo, and corners with 18 Mo. Through its 5 Se, Mo shares edges with 1 Nd and 5 Mo, and corners with 3 Nd and 4 Mo (Mo–Se–Mo 122 to 133°).", "The formation energy is relative to double hcp Nd, bcc Mo and trigonal Se.", "The relaxed crystal is itself among the listed phases, one from the Materials Project, and the Materials Project or the COD lists a sample in its space group.", "No lower state came from starting with parallel spins.", "Its Fermi level lies about 0.2 eV below a gap of about 0.9 eV, with 1 hole between them for every 15 atoms."]}, "run_times": {"relaxation_and_ground_state": ["The learned potential PET-OMat, first guess at the structure, which DFT may not use (15 atoms): 13 s on 4 vCPUs (AMD EPYC).", "Our DFT code, r²SCAN single point, 2 runs (15 atoms): 15 s (108 k-points, light settings) and 17 s (32 k-points, spin-polarised) on 4 vCPUs (AMD EPYC).", "Our DFT code, r²SCAN single point, 3 runs (15 atoms): from 10 s (108 k-points, spin-polarised, light settings) to 14 s (320 k-points) on 16 vCPUs (AMD EPYC), summing to 35 s.", "Our DFT code, r²SCAN relaxation (15 atoms, 128 k-points, 6 steps): 15 s on 16 vCPUs (AMD EPYC).", "Our DFT code, r²SCAN single point with band energies (15 atoms, 128 k-points, bands at 136 k-points): 18 s on 16 vCPUs (AMD EPYC).", "Together these used 21 vCPU-minutes."]}}